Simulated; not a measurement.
{"formula": "Sc6P2OS3", "space_group": "C2/m", "property": "orbital make-up of the electronic states", "method": {"name": "r²SCAN, with Löwdin's projections of the states", "program": "our DFT code", "known_error": "In our tests on 61 crystals, our DFT code and VASP agreed within 0.05 eV on a centre and 1 point on a share nine times in ten, but another choice of orbitals often changes a share by 10 to 60% of itself, and typically moves a centre by 0.1 eV, or by 0.3 for an early metal's d and 0.7 for a metal's p."}, "notes": ["Our DFT code projects the states on free atoms' orbitals, made orthogonal by Löwdin's method, and our own script averages over energy, so counts and shares are approximate.", "A shell's centre is the mean energy of the middle 80% of its filled states, over all its element's atoms, and its marks are the means around their 10% and 90% points. Its count includes its share of the bonds, so a formally empty shell has one too.", "What a shell has below the lowest energy that is counted, as in the 2s bands of N, O and F, is left out, so its count can be short.", "Energies are from the Fermi level, and states are counted down to −12 eV. A shell may have gaps between its marks, so its centre is a mean and needn't be a level. Weight in a distant band can pull a mark far out, and the centre too.", "Densities of states are of both spins, and are converged to about 5%, except beside narrow peaks and in dips. Those at the Fermi level are averaged over about 0.1 eV, so beside a steep edge they take in its tail.", "The rest of the states lies in shells that aren't named, such as most elements' outer s, or in no orbital, as between the atoms. Most metals' empty p shells aren't projected on, so their neighbours' counts and shares take in part of that weight.", "The d shell of Sc is wide enough to take in part of the neighbours' states, so its weight in the filled states and at the Fermi level can be too high."], "values": {"filled_shells": {"Sc 3d": {"electrons_per_atom": 1.8, "centre_eV": -3.4, "lower_mark_eV": -7.1, "upper_mark_eV": -0.3}, "P 3p": {"electrons_per_atom": 4.0, "centre_eV": -3.71, "lower_mark_eV": -5.6, "upper_mark_eV": -2.7}, "O 2p": {"electrons_per_atom": 5.0, "centre_eV": -6.38, "lower_mark_eV": -7.0, "upper_mark_eV": -5.4}, "S 3p": {"electrons_per_atom": 4.8, "centre_eV": -5.24, "lower_mark_eV": -6.5, "upper_mark_eV": -3.7}}, "states_at_the_fermi_level_per_eV_per_atom": 0.32, "mean_states_per_eV_per_atom_in_ranges_from_the_fermi_level": {"−1.5 to 0 eV": 0.22, "−0.3 to 0 eV": 0.31, "0 to 0.3 eV": 0.43, "0 to 1.5 eV": 0.75}, "shares_at_the_fermi_level_percent": {"Sc 3d": 86, "S 3p": 4, "P 3p": 3, "O 2p": 1, "the rest": 6}, "states_at_the_fermi_level_per_eV_per_atom_of_its_element": {"Sc 3d": 0.55, "P 3p": 0.051, "O 2p": 0.043, "S 3p": 0.058}}, "structure": {"cell": {"a": 15.923, "b": 3.627, "c": 7.304, "beta": 104.11}, "sites": [["Sc", "4i", 0.1465, 0, 0.0767], ["Sc", "4i", 0.1664, 0, 0.5771], ["Sc", "4i", 0.4986, 0, 0.777], ["P", "4i", 0.3347, 0, 0.6717], ["O", "2a", 0, 0, 0], ["S", "2c", 0, 0, 0.5], ["S", "4i", 0.3329, 0, 0.1632]], "relaxed_in": "r²SCAN", "starting_structure": "a calculated one from the Alexandria database"}, "ground_state": {"method": "r²SCAN", "program": "our DFT code", "energy_above_hull_meV_per_atom": 104, "magnetic_order": "none"}, "notes_on_the_results": {"notes": ["Within 1.5 eV of the Fermi level the density of states, per eV and atom and averaged over about 0.1 eV, is highest (1.20) at +1.45 eV. Within 1.5 eV of the Fermi level it is lowest (0.057) at the lower end of that range."]}, "run_times": {"this_property": ["Our DFT code, r²SCAN single point with density of states (12 atoms, 500 k-points, 3,610-point k-mesh for the density of states): 60 s on 16 vCPUs (AMD EPYC)."]}}